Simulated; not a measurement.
{"formula": "CaYAgS3", "space_group": "Cmcm", "property": "band gap", "method": {"name": "HSE06, without phonons or spin–orbit coupling, but for the values that name the coupling", "program": "dft", "known_error": "In our tests on 80 compounds of Cu or Ag, HSE06 missed the measured gap by 0.35 eV on average, and was usually too narrow."}, "notes": ["HSE06's band edges were sought on its k-mesh, at points where the ground state's bands lie at or near their edges, and where its own levels pointed to a narrower gap. So a place that symmetry doesn't fix is usually taken from those bands, and is only rough.", "Coordinates of k are in the reciprocal axes of the conventional cell."], "values": {"band_gap_eV": 2.57, "gap_type": "indirect", "valence_top_at": "Γ", "conduction_bottom_at": "zone-boundary point k = (0, 1, 0)", "least_direct_gap_eV": 2.82, "least_direct_gap_at": "near k = (0, 0.67, 0)", "band_gap_with_spin_orbit_eV": 2.57}, "structure": {"cell": {"a": 3.939, "b": 12.929, "c": 10.362}, "sites": [["Ag", "4c", 0, 0.4788, 0.25], ["Ca", "4c", 0, 0.7569, 0.25], ["Y", "4a", 0, 0, 0], ["S", "4c", 0, 0.0999, 0.25], ["S", "8f", 0, 0.3588, 0.0637]], "relaxed_in": "r²SCAN", "starting_structure": "a calculated one from the Alexandria database"}, "ground_state": {"method": "r²SCAN", "program": "dft", "energy_above_hull_meV_per_atom": 87, "band_gap_eV": 2.02, "magnetic_order": "none"}, "notes_on_the_results": {"notes": ["Spin–orbit coupling doesn't change the gap in r²SCAN on this structure, and so is taken not to change HSE06's."]}, "run_times": {"this_property": ["HSE06 single point with band energies (12 atoms, 48 k-points, bands at 2 k-points): 14 s on 16 vCPUs (AMD EPYC).", "r²SCAN+SOC single point with band energies (12 atoms, 48 k-points, with a search for the band edges over many further k-points): 10 s on 16 vCPUs (AMD EPYC).", "Together these used 6.4 vCPU-minutes.", "Of these, the runs added for a study of the band edges with spin–orbit coupling (methods run: r²SCAN+SOC) used 2.7 vCPU-minutes.", "A calculation may also rest on runs that weren't added for it."]}}